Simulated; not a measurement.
{"formula": "Ca2Cd2As3", "space_group": "C2/m", "property": "electric field gradients and quadrupole couplings", "method": {"name": "r²SCAN", "program": "dft", "known_error": "In our tests on 74 crystals, 83 quadrupole couplings of various elements lay typically 10% from the measured ones, and within 25% four times in five, though small ones can be far off."}, "notes": ["The gradients are for atoms at rest. Vzz is the tensor's principal value of largest size. A coupling is the size of eQVzz/h, for the isotope's tabulated quadrupole moment Q (Stone, IAEA, INDC(NDS)-0833, 2021). A site's number counts its element's sites in the structure's order."], "values": {"sites": {"Ca1": {"Vzz_1e21_V_per_m2": 1.2, "asymmetry": 0.17, "isotope": "43Ca", "quadrupole_coupling_size_MHz": 1.18, "highest_NQR_line_MHz": 0.252}, "Ca2": {"Vzz_1e21_V_per_m2": -0.75, "asymmetry": 0.21, "isotope": "43Ca", "quadrupole_coupling_size_MHz": 0.742, "highest_NQR_line_MHz": 0.158}, "Cd1": {"Vzz_1e21_V_per_m2": 6.71, "asymmetry": 0.09}, "Cd2": {"Vzz_1e21_V_per_m2": -2.13, "asymmetry": 0.76}, "As1": {"Vzz_1e21_V_per_m2": 2.11, "asymmetry": 0.48, "Vzz_axis": "at 37° to its shortest bond (to Cd)", "isotope": "75As", "quadrupole_coupling_size_MHz": 15.8, "highest_NQR_line_MHz": 8.22}, "As2": {"Vzz_1e21_V_per_m2": -7.48, "asymmetry": 0.01, "Vzz_axis": "at 67° to its shortest bond (to Cd)", "isotope": "75As", "quadrupole_coupling_size_MHz": 56.2, "highest_NQR_line_MHz": 28.1}, "As3": {"Vzz_1e21_V_per_m2": 26.3, "asymmetry": 0.59, "Vzz_axis": "towards a neighbouring As", "isotope": "75As", "quadrupole_coupling_size_MHz": 198, "highest_NQR_line_MHz": 104}}}, "structure": {"cell": {"a": 15.975, "b": 4.372, "c": 11.996, "beta": 125.96}, "sites": [["Ca", "4i", 0.112, 0, 0.4593], ["Ca", "4i", 0.2324, 0, 0.8272], ["Cd", "4i", 0.0885, 0, 0.1587], ["Cd", "4i", 0.4501, 0, 0.1869], ["As", "4i", 0.1337, 0, 0.9766], ["As", "4i", 0.3396, 0, 0.6792], ["As", "4i", 0.4144, 0, 0.384]], "relaxed_in": "r²SCAN", "starting_structure": "a calculated one, made by putting other elements into a structure from the Materials Project or the Crystallography Open Database and relaxing it with the learned potential PET-OMat"}, "ground_state": {"method": "r²SCAN", "program": "dft", "energy_above_hull_meV_per_atom": 23, "magnetic_order": "none"}, "notes_on_the_results": {"notes": ["By Löwdin's projections, As1's p orbital along the axis of Vzz holds 1.49 electrons, and the two across it 1.52 each on average; As2's p orbital along the axis of Vzz holds 1.53 electrons, and the two across it 1.46 each on average; As3's p orbital along the axis of Vzz holds 1.01 electrons, and the two across it 1.51 each on average. These counts move charge from anions to cations, so they compare only between sites with like neighbours, and to about 0.03 electron. In our tests such counts followed large changes of a gradient, but not always those of about 10%.", "The remaining notes are on the crystal's structure and ground state.", "At its size, the gap in r²SCAN is typically 20 to 40% too narrow, by our tests, and can be under half the real one."]}, "run_times": {"this_property": ["r²SCAN single point with electric field gradients (14 atoms, 120 k-points): 12 s on 16 vCPUs (Intel Xeon).", "r²SCAN single point (14 atoms, 120 k-points): 10 s on 16 vCPUs (AMD EPYC).", "Together these used 5.9 vCPU-minutes."]}}